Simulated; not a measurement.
{"formula": "LiMn3(HSeO3)6(SeO3)2", "space_group": "R-3", "property": "electric field gradients and quadrupole couplings", "method": {"name": "r²SCAN+U (U = 1.7 eV on Mn)", "program": "dft", "known_error": "In our tests on 74 crystals, none a known magnet or with a U, 83 quadrupole couplings lay typically 10% from the measured ones, but small ones can be far off, and in four salts with nearly degenerate d orbitals Fe's Mössbauer splittings were mostly 1.6 to 3 times too large."}, "notes": ["The gradients are for atoms at rest. Vzz is the tensor's principal value of largest size. A coupling is the size of eQVzz/h, for the isotope's tabulated quadrupole moment Q (Stone, IAEA, INDC(NDS)-0833, 2021). A site's number counts its element's sites in the structure's order.", "The gradients are those of the magnetic state, whose order, uneven filling of the orbitals or slight distortion can give a site a gradient or an asymmetry that the structure's symmetry forbids. Where it makes a site's atoms differ, the largest is given. An NQR line leaves out the hyperfine field of that order, which would split it.", "Our tests had no ²H. Where water or a CH₃, NH₃ or NH₄ group turns, a measured coupling is an average, and can be far smaller.", "The remaining notes are on the crystal's structure and ground state.", "In our tests on oxides, the gap in r²SCAN with a U missed measured ones by 0.5 eV on average, and was about as often too wide as too narrow.", "r²SCAN+U can choose the wrong magnetic order, or give one to a crystal that really has none."], "caution": "Some of these results are doubtful; see the notes after them.", "values": {"sites": {"Li": {"Vzz_1e21_V_per_m2": -0.022, "asymmetry": 0.0, "isotope": "7Li", "quadrupole_coupling_size_MHz": 0.021, "highest_NQR_line_MHz": 0.01}, "Mn": {"Vzz_1e21_V_per_m2": -1.17, "asymmetry": 0.8, "Vzz_axis": "at 79° to its shortest bond (to O)", "isotope": "55Mn", "quadrupole_coupling_size_MHz": 9.36, "highest_NQR_line_MHz": 2.56}, "H": {"Vzz_1e21_V_per_m2": 2.71, "asymmetry": 0.16, "isotope": "2H", "quadrupole_coupling_size_MHz": 0.187, "highest_NQR_line_MHz": 0.148}, "Se1": {"Vzz_1e21_V_per_m2": -33.9, "asymmetry": 0.0}, "Se2": {"Vzz_1e21_V_per_m2": -38.2, "asymmetry": 0.33}, "O1": {"Vzz_1e21_V_per_m2": 14.1, "asymmetry": 0.14, "isotope": "17O", "quadrupole_coupling_size_MHz": 8.74, "highest_NQR_line_MHz": 2.61}, "O2": {"Vzz_1e21_V_per_m2": 14.2, "asymmetry": 0.38, "isotope": "17O", "quadrupole_coupling_size_MHz": 8.82, "highest_NQR_line_MHz": 2.57}, "O3": {"Vzz_1e21_V_per_m2": 13.9, "asymmetry": 0.4, "isotope": "17O", "quadrupole_coupling_size_MHz": 8.63, "highest_NQR_line_MHz": 2.52}, "O4": {"Vzz_1e21_V_per_m2": -13.5, "asymmetry": 0.92, "isotope": "17O", "quadrupole_coupling_size_MHz": 8.33, "highest_NQR_line_MHz": 2.23}}}, "structure": {"cell": {"a": 11.136, "c": 14.955}, "sites": [["Li", "3a", 0, 0, 0], ["Mn", "9e", 0.5, 0, 0], ["H", "18f", 0.0869, 0.2571, 0.9086], ["Se", "6c", 0, 0, 0.3294], ["Se", "18f", 0.0368, 0.2844, 0.1182], ["O", "18f", -0.0009, 0.2758, 0.2269], ["O", "18f", 0.0117, 0.745, 0.2546], ["O", "18f", 0.0537, 0.1528, 0.3849], ["O", "18f", 0.072, 0.8902, 0.9182]], "relaxed_in": "r²SCAN+U (U = 1.7 eV on Mn)", "starting_structure": "a measured one from the Crystallography Open Database"}, "ground_state": {"method": "r²SCAN+U", "program": "dft", "energy_above_hull_meV_per_atom": 0, "magnetic_order": "ferromagnetic"}, "notes_on_the_results": {"notes": ["By Löwdin's projections, Mn's d orbitals hold 4.98 electrons, and dxy + dx²−y² − (dxz + dyz)/2 − dz² is −0.33, with z along the axis of Vzz. These counts move charge from anions to cations, so they compare only between sites with like neighbours, and to about 0.03 electron. A positive imbalance makes Vzz more positive, but uneven p orbitals, which aren't counted, often outweigh it.", "Where the asymmetry is near 1, Vzz's sign and axis say little.", "The remaining notes are on the crystal's structure and ground state.", "The electrons with a U may settle in several states, and this is the lowest that a search found in this cell."]}, "run_times": {"this_property": ["r²SCAN+U single point with electric field gradients (42 atoms, 128 k-points, spin-polarised): 52 s on 16 vCPUs (AMD EPYC).", "r²SCAN+U single point (42 atoms, 128 k-points, spin-polarised): 1.8 min on 16 vCPUs (AMD EPYC).", "Together these used 42 vCPU-minutes."]}}